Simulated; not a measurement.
{"formula": "ScZrFe10", "space_group": "Pmmm", "property": "plasma frequency and Fermi velocity", "method": {"name": "r²SCAN", "program": "The DFT code and BoltzTraP2 26.3.1", "known_error": "In our tests on 28 metals, its plasma frequencies missed the measured ones by 13% in the median and were mostly too high, most of all in the magnets Fe and FeSn, at 1.7 and 2.6 times the measured."}, "notes": ["BoltzTraP2 interpolated the bands from 1380 irreducible k-points. The sums over the Fermi surface are at 300 K, without spin–orbit coupling. The plasma frequency is Drude's, unscreened. All electrons are taken to have one mean free path λ, which isn't calculated. Correlations that make electrons heavier are left out.", "These are the figures of the magnetic order that is given, and can change much with that order.", "The remaining notes are on the crystal's structure and ground state.", "r²SCAN puts the magnetic metals Cr, Fe and Co too low in energy beside many of their compounds, so one that has been made can seem unstable, most of all where that element is among its competing phases.", "r²SCAN can give a metal moments that are too large, or that the real one lacks, and can choose the wrong order."], "values": {"plasma_frequency_eV": 4.24, "rms_fermi_velocity_1e5_m_per_s": 4.4, "resistivity_times_mean_free_path_1e-16_ohm_m2": 13.6, "lowest_plasma_frequency_eV": 3.85, "highest_plasma_frequency_eV": 4.72, "resistivity_times_mean_free_path_along_best_axis_1e-16_ohm_m2": 10.4, "resistivity_times_mean_free_path_along_worst_axis_1e-16_ohm_m2": 17.0, "spin_polarisation_of_current_percent": 38}, "structure": {"cell": {"a": 3.982, "b": 4.915, "c": 8.513}, "sites": [["Sc", "1a", 0, 0, 0], ["Zr", "1g", 0, 0.5, 0.5], ["Fe", "1d", 0.5, 0, 0.5], ["Fe", "1f", 0.5, 0.5, 0], ["Fe", "2q", 0, 0, 0.3326], ["Fe", "2r", 0, 0.5, 0.166], ["Fe", "4v", 0.5, 0.2504, 0.2502]], "relaxed_in": "r²SCAN", "starting_structure": "a guess, made by putting other elements into a structure that a learned potential had relaxed, and scaling its cell"}, "ground_state": {"method": "r²SCAN", "program": "dft", "energy_above_hull_meV_per_atom": 95, "magnetic_order": "ferrimagnetic"}, "notes_on_the_results": {"notes": ["The plasma frequency is 4.72 eV along a, 4.12 along b and 3.85 along c, with a root mean square of 4.24.", "The resistivity times λ is 10.4 × 10⁻¹⁶ Ω m² along a, 15.1 along b and 17.0 along c, with a harmonic mean of 13.6.", "The mean plasma frequency is 3.52 eV for the majority spin and 2.37 eV for the minority spin, which add in squares. In these sums the two spins have 0.16 and 0.33 states per eV and atom, with root-mean-square velocities of 6.42 and 2.98 × 10⁵ m/s. With one relaxation time, the current's spin polarisation is 38%, in favour of the majority spin."]}, "run_times": {"this_property": ["r²SCAN single point with band energies, 11 runs (12 atoms, 504 k-points, spin-polarised): from 26 s (bands at 224 k-points) to 80 s (bands at 345 k-points) on 16 vCPUs, summing to 8.0 min.", "BoltzTraP2, band interpolation and Boltzmann transport, 4 runs (12 atoms, 20 bands): from 13 s (539 irreducible k-points) to 23 s (1,380 irreducible k-points) on 4 vCPUs (AMD EPYC), summing to 69 s.", "Together these used 2.2 vCPU-hours."]}}